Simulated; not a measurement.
{"formula": "Bi3InO6", "space_group": "R-3", "property": "Seebeck coefficient against doping and temperature", "of": {"carriers": "holes"}, "method": {"name": "Boltzmann equation at a constant relaxation time, on r²SCAN's bands with spin–orbit coupling", "program": "The DFT code and BoltzTraP2 26.3.1", "known_error": "In our only tests with gaps over 1 eV in r²SCAN, on three oxides and TiCoSb, whose gaps reach 2.2 eV, it fell short of all 14 measured coefficients, typically by a third."}, "notes": ["BoltzTraP2 interpolated the bands from 105 k-points that symmetry leaves distinct, and misses further points near the edges by about 4 meV.", "Each mass is that of one parabolic band with as many holes and the same conductivity or Seebeck coefficient.", "The values without an axis are for grains of all orientations side by side.", "While one sign of carrier conducts, the coefficient depends on how the relaxation time changes with energy, and not on its length. The second set of values has scattering in proportion to the density of states, which in doped crystals missed measurements by more, nearly always falling short, and sometimes had the wrong sign.", "Doping only moves the Fermi level in the static crystal's bands, which is crude at 10²¹ per cm³. Phonon drag and polarons are left out, and whether the crystal can be so doped or so heated isn't calculated.", "The remaining notes are on the crystal's structure and ground state.", "With spin–orbit coupling a gap in r²SCAN is usually too narrow, so it needn't be nearer the real one than the gap without."], "caution": "Some of these results are doubtful; see the notes after them.", "values": {"net_doping_per_cm3": [1e+18, 1e+19, 1e+20, 1e+21], "seebeck_coefficient_microvolt_per_K": {"300 K": [741, 542, 344, 146], "600 K": [786, 588, 389, 189], "900 K": [818, 620, 421, 223]}, "seebeck_coefficient_with_scattering_by_density_of_states_microvolt_per_K": {"300 K": [718, 520, 322, 132], "600 K": [783, 585, 387, 191], "900 K": [823, 624, 426, 229]}, "seebeck_coefficient_by_axis_microvolt_per_K": {"a": {"300 K": [742, 544, 346, 148], "600 K": [789, 591, 392, 192], "900 K": [822, 623, 425, 226]}, "c": {"300 K": [734, 536, 337, 136], "600 K": [774, 576, 377, 175], "900 K": [800, 602, 403, 203]}}, "conductivity_over_relaxation_time_1e18_per_ohm_m_s": {"300 K": [0.0062, 0.062, 0.62, 5.5], "600 K": [0.0043, 0.043, 0.42, 3.8], "900 K": [0.0033, 0.033, 0.33, 3.1]}, "conductivity_over_relaxation_time_by_axis_1e18_per_ohm_m_s": {"a": {"300 K": [0.0076, 0.075, 0.75, 6.7], "600 K": [0.0052, 0.052, 0.52, 4.8], "900 K": [0.0041, 0.041, 0.41, 3.8]}, "c": {"300 K": [0.0036, 0.036, 0.35, 3.1], "600 K": [0.0023, 0.023, 0.22, 2.0], "900 K": [0.0016, 0.016, 0.16, 1.5]}}, "fermi_level_below_the_valence_band_top_eV": {"300 K": [-0.17, -0.11, -0.05, 0.02], "600 K": [-0.39, -0.27, -0.15, -0.02], "900 K": [-0.62, -0.44, -0.26, -0.08]}, "conductivity_mass_in_electron_masses": {"300 K": [4.5, 4.5, 4.6, 5.1], "600 K": [6.6, 6.6, 6.7, 7.3], "900 K": [8.5, 8.5, 8.6, 9.2]}, "seebeck_mass_in_electron_masses": {"300 K": [6.8, 6.8, 6.7, 5.8], "600 K": [4.8, 4.8, 4.8, 4.4], "900 K": [4.1, 4.1, 4.1, 3.9]}, "highest_power_factor_over_relaxation_time_1e10_W_per_m_K2_s": {"300 K": 12, "600 K": 14, "900 K": 15}, "doping_at_that_power_factor_per_cm3": {"300 K": 6e+20, "600 K": 9e+20, "900 K": 1e+21}, "seebeck_coefficient_at_that_power_factor_microvolt_per_K": {"300 K": 189, "600 K": 196, "900 K": 223}, "gap_of_these_bands_eV": 2.49}, "structure": {"cell": {"a": 10.328, "c": 10.747}, "sites": [["Bi", "18f", 0.05, 0.2572, 0.2031], ["In", "3a", 0, 0, 0], ["In", "3b", 0, 0, 0.5], ["O", "18f", 0.0201, 0.1725, 0.8715], ["O", "18f", 0.0563, 0.2018, 0.3936]], "relaxed_in": "r²SCAN", "starting_structure": "a calculated one from the Alexandria database"}, "ground_state": {"method": "r²SCAN", "program": "dft", "energy_above_hull_meV_per_atom": 59, "magnetic_order": "none"}, "notes_on_the_results": {"notes": ["The bands have a gap of 2.49 eV, against a gap of 2.72 eV without spin–orbit coupling.", "Within 0.3 eV of their top, the valence bands have maxima at the zone-boundary point k = (0, 1, 0.5) (one valley), at the zone-boundary point k = (0, 1, 0.5) (one valley, 0.07 eV lower), at Γ (one valley, 0.18 eV lower), at Γ (one valley, 0.23 eV lower) and further off at other points. Here k is in the reciprocal axes of the conventional cell. Valleys with a barrier of under 15 meV between them count as one.", "The highest power factor is sought among the dopings of 10¹⁷ to 10²¹ per cm³ that give the coefficient the carriers' own sign, and leave the Fermi level within 0.5 eV of the gap. At 900 K it is still rising at one of those limits.", "The remaining notes are on the crystal's structure and ground state.", "Without spin–orbit coupling, a wide gap in r²SCAN of an oxide of Bi is typically within about 10% of the measured edge of absorption."]}, "run_times": {"this_property": ["r²SCAN+SOC single point with band energies, 3 runs (20 atoms, 54 k-points): from 93 s (bands at 7 k-points) to 8.7 min (bands at 100 k-points) on 16 vCPUs, summing to 13 min.", "BoltzTraP2, band interpolation and Boltzmann transport (20 atoms, 11 bands, 105 irreducible k-points): 5 s on 4 vCPUs (Intel Xeon).", "BoltzTraP2, band interpolation and search for valleys (20 atoms, 11 bands, 105 irreducible k-points): 3 s on 4 vCPUs (Intel Xeon).", "Together these used 3.4 vCPU-hours."]}}